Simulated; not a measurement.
{"formula": "YNiGe2", "space_group": "Immm", "property": "plasma frequency and Fermi velocity", "method": {"name": "r²SCAN", "program": "The DFT code and BoltzTraP2 26.3.1", "known_error": "In our tests on 28 metals, its plasma frequencies missed the measured ones by 13% in the median and were mostly too high, most of all in the magnets Fe and FeSn, at 1.7 and 2.6 times the measured."}, "notes": ["BoltzTraP2 interpolated the bands from 2392 irreducible k-points. The sums over the Fermi surface are at 300 K, without spin–orbit coupling. The plasma frequency is Drude's, unscreened. All electrons are taken to have one mean free path λ, which isn't calculated. Correlations that make electrons heavier are left out."], "structure": {"cell": {"a": 4.154, "b": 8.466, "c": 15.918}, "sites": [["Y", "4g", 0, 0.2417, 0], ["Y", "4i", 0, 0, 0.2042], ["Ni", "8l", 0, 0.2492, 0.3515], ["Ge", "4i", 0, 0, 0.4207], ["Ge", "4j", 0.5, 0, 0.0768], ["Ge", "8l", 0, 0.3424, 0.196]], "relaxed_in": "r²SCAN", "starting_structure": "a guess, made by putting other elements into another crystal's structure, and relaxing or resizing it with learned potentials"}, "values": {"plasma_frequency_eV": 3.95, "rms_fermi_velocity_1e5_m_per_s": 5.3, "resistivity_times_mean_free_path_1e-16_ohm_m2": 17.9, "lowest_plasma_frequency_eV": 2.84, "highest_plasma_frequency_eV": 4.51, "resistivity_times_mean_free_path_along_best_axis_1e-16_ohm_m2": 14.0, "resistivity_times_mean_free_path_along_worst_axis_1e-16_ohm_m2": 29.0}, "ground_state": {"method": "r²SCAN", "program": "dft", "energy_above_hull_meV_per_atom": 14, "magnetic_order": "none"}, "notes_on_the_results": {"notes": ["The plasma frequency is 4.51 eV along a, 4.29 along c and 2.84 along b, with a root mean square of 3.95. On their own k-mesh, these sums have 0.37 states per eV and atom at the Fermi level.", "The resistivity times λ is 14.0 × 10⁻¹⁶ Ω m² along a, 16.2 along c and 29.0 along b, with a harmonic mean of 17.9.", "The remaining notes are on the crystal's structure and ground state.", "The crystal lies 14 meV per atom above another structure of this formula, one from the Materials Project in space group Cmcm."]}, "run_times": {"this_property": ["r²SCAN single point with band energies, 12 runs (16 atoms, 160 k-points): from 16 s (bands at 60 k-points) to 72 s (bands at 798 k-points) on 16 vCPUs (Intel Xeon), summing to 9.8 min.", "BoltzTraP2, band interpolation and Boltzmann transport, 5 runs (16 atoms, 6 bands): from 3 s (159 irreducible k-points) to 29 s (2,392 irreducible k-points) on 4 vCPUs (AMD EPYC), summing to 49 s.", "Together these used 2.7 vCPU-hours."]}}